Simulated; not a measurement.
{"formula": "CaAuAl", "space_group": "P2_1/m", "property": "orbital make-up of the electronic states", "method": {"name": "r²SCAN, with Löwdin's projections of the states", "program": "our DFT code", "known_error": "In our tests on 61 crystals, our DFT code and VASP agreed within 0.05 eV on a centre and 1 point on a share nine times in ten, but another choice of orbitals often changes a share by 10 to 60% of itself, and typically moves a centre by 0.1 eV, or by 0.3 for an early metal's d and 0.7 for a metal's p."}, "notes": ["Our DFT code projects the states on free atoms' orbitals, made orthogonal by Löwdin's method, and our own script averages over energy, so counts and shares are approximate.", "A shell's centre is the mean energy of the middle 80% of its filled states, over all its element's atoms, and its marks are the means around their 10% and 90% points. Its count includes its share of the bonds, so a formally empty shell has one too.", "Energies are from the Fermi level, and states are counted down to −12 eV, or −17 for Al 3p. A shell may have gaps between its marks, so its centre is a mean and needn't be a level. Weight in a distant band can pull a mark far out, and the centre too.", "Densities of states are of both spins, and are converged to about 5%, except beside narrow peaks and in dips. Those at the Fermi level are averaged over about 0.1 eV, so beside a steep edge they take in its tail.", "The rest of the states lies in shells that aren't named, such as most elements' outer s, or in no orbital, as between the atoms. Most metals' empty p shells aren't projected on, so their neighbours' counts and shares take in part of that weight.", "The empty d shell of Ca is projected on for the shares, and not for the counts.", "The d shell of Ca is wide enough to take in part of the neighbours' states, so its weight at the Fermi level can be too high.", "These states are calculated without spin–orbit coupling, which would split Au 5d."], "caution": "The crystal's structure or ground state is in some doubt; see the notes after the results.", "structure": {"cell": {"a": 7.26, "b": 4.37, "c": 12.104, "beta": 91.16}, "sites": [["Ca", "2e", 0.0097, 0.25, 0.3722], ["Ca", "2e", 0.1483, 0.25, 0.0769], ["Ca", "2e", 0.5139, 0.25, 0.2965], ["Au", "2e", 0.2875, 0.25, 0.5716], ["Au", "2e", 0.7166, 0.25, 0.0946], ["Au", "2e", 0.7774, 0.25, 0.7556], ["Al", "2e", 0.1593, 0.25, 0.7967], ["Al", "2e", 0.51, 0.25, 0.9146], ["Al", "2e", 0.6589, 0.25, 0.5432]], "relaxed_in": "r²SCAN", "starting_structure": "a calculated one from the Alexandria database"}, "values": {"filled_shells": {"Au 5d": {"electrons_per_atom": 9.7, "centre_eV": -5.28, "lower_mark_eV": -6.0, "upper_mark_eV": -4.6}, "Al 3p": {"electrons_per_atom": 2.7, "centre_eV": -2.78, "lower_mark_eV": -6.4, "upper_mark_eV": -0.4}}, "states_at_the_fermi_level_per_eV_per_atom": 0.48, "mean_states_per_eV_per_atom_in_ranges_from_the_fermi_level": {"−1.5 to 0 eV": 0.42, "−0.3 to 0 eV": 0.49, "0 to 0.3 eV": 0.47, "0 to 1.5 eV": 0.4}, "shares_at_the_fermi_level_percent": {"Al 3p": 41, "Ca 3d": 30, "Au 5d": 6, "the rest": 23}, "states_at_the_fermi_level_per_eV_per_atom_of_its_element": {"Ca 3d": 0.44, "Au 5d": 0.08, "Al 3p": 0.59}}, "ground_state": {"method": "r²SCAN", "program": "our DFT code", "energy_above_hull_meV_per_atom": 31, "magnetic_order": "none"}, "notes_on_the_results": {"notes": ["Within 1.5 eV of the Fermi level the density of states, per eV and atom and averaged over about 0.1 eV, is highest (0.52) at +0.35 eV. It stays above half of that from −1.93 to +1.33 eV, which reaches beyond those 1.5 eV. Within 1.5 eV of the Fermi level it is lowest (0.22) at the upper end of that range.", "The remaining notes are on the crystal's structure and ground state.", "The crystal lies 31 meV per atom above another structure of this formula, one from the Materials Project in space group Pnma."]}, "run_times": {"this_property": ["Our DFT code, r²SCAN single point with density of states, 2 runs (18 atoms, 120 k-points, 810-point k-mesh for the density of states): 1.8 to 2.2 min each on 16 vCPUs (Intel Xeon).", "Of these, the runs added for the analysis of the shells (methods run: r²SCAN) used 35 vCPU-minutes.", "Of these, the runs added for the analysis of the Fermi level (methods run: r²SCAN) used 29 vCPU-minutes.", "A calculation may also rest on runs that weren't added for it."]}}